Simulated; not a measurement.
{"material": "amorphous Al₀.₈Ta₀.₂O₁.₇ on monolayer WS₂", "family": "amorphous insulators on monolayer channels", "design": {"channel": "WS2", "host": "Al", "guest": "Ta", "share": 0.2, "nitrogen": 0}, "what": "one periodic stack of amorphous Al₀.₈Ta₀.₂O₁.₇ and monolayer WS₂, with two interfaces", "formula": "Al37Ta9W12H8O82S24", "method": "A stack is periodic, with one perfect trigonal prismatic sheet of 12 formula units between the two faces of a film of the insulator. The film was melted and quenched alone by the learned potential PET-MAD, with every mass set to 25 u, and four hydrogens on each face, which extra anions balance (two H₂O in an oxide). Restraints kept it within 21 Å, the anions apart, and each hydrogen on an anion near its face. That potential, with D3's dispersion, laid the sheet on the film and set the stack's height. Then r²SCAN+rVV10 relaxed its atoms for up to about eight steps at Γ, and r²SCAN at one other k-point lined up the sheet and the film's middle by the potentials at their atoms. The insulator's edges are medians over 6 cells of the glass alone, which PET-MAD quenched and r²SCAN relaxed. They are from PBE0 with 1/ε∞ of exact exchange, in one snapshot of PET-MAD's zero-point and 300 K vibrations. The sheet is cut from the 2H crystal, as r²SCAN+rVV10 relaxes that. Its edges are the free sheet's in HSE06, each moved as spin–orbit coupling moves r²SCAN's. The code is our DFT code, but for the crystal, the spin–orbit shifts and the glass's ε∞, which are VASP's.", "check_against_measurements": {"summary": "This method failed its check, against 20 barriers for holes by photoemission on MoS₂ and WS₂ of one or more layers. A change of insulator was 1.31 eV off (root mean square), where 0.5 was allowed and predicting no change gives 1.28. The values were 1.0 eV off, and the worst, one each of TiO₂ and ZnO, 2.5 eV. Three changes of channel on silica were 0.95 eV off, against 0.57. Six conduction edges by internal photoemission were from 0.4 eV too low to 1.4 eV too high. These figures are from before hydrogen was tethered to the anions in the melt. The channel's gap, which the barrier for electrons subtracts, is unchecked, as are the density, the permittivity and the bonds.", "properties": {}}, "caveats": ["The barriers rest on the dipoles of the film's faces, which the potential and the assumed amount of hydrogen set, and the standard errors leave that out. The potential feels no long-range field, and nothing keeps a film unpolarised. So a stack's barriers are for the film's middle, between faces whose own can differ by 2 eV. An insulator that is grown on a sheet may meet it quite differently, and its screening of the sheet's gap isn't included.", "A stack has a gap if r²SCAN gives it over 0.3 eV at its one k-point. The others are averaged in, and the mean is unsound if they are the majority.", "By our own rule, a cell is partly crystallised if its cations' strongest Bragg peak is over half a perfect crystal's. Glassy ones have 0.15 to 0.4 of it, and some lie between.", "The hybrid's gaps of these glasses can miss those of real films by about 2 eV either way. Silica's is 9.9 eV against a measured 8.9 (Afanas'ev and Stesmans, 2000).", "The quick quench leaves defects in some films, such as molecules of water, or silicon with under four anions."], "against_photoemission": "This very pair wasn't compared. In the check's Al₂O₃ on monolayer WS₂, the barrier for holes is 0.32 eV above one group's measured value. This design may miss by another amount.", "this_stack": {"electron_barrier_ev": 1.764, "hole_barrier_ev": 3.243, "r2scan_gap_at_one_k_point_ev": 2.43}, "mean_of_all_stacks": {"electron_barrier_ev": 1.822, "hole_barrier_ev": 3.184, "percent_with_a_gap": 100.0}, "partly_crystallised": false, "strongest_bragg_peak_of_the_cations": 0.237, "closest_pair_across_without_hydrogen": {"atoms": "S–O", "angstrom": 2.93}, "hydrogens_on_no_anion": 0, "oxygens_with_two_or_more_hydrogens": 2, "quench_ps": 14.1, "structure_from_learned_potential": {"lattice_angstrom": [[10.97, 0.0, 0.0], [-5.485, 9.5, 0.0], [0.0, 0.0, 26.622]], "sites_fractional": [["W", 0.1712, 0.6725, 0.062], ["S", 0.8368, 0.3379, 0.0027], ["S", 0.8369, 0.3381, 0.1197], ["W", 0.3369, 0.0052, 0.0615], ["S", 0.0048, 0.6712, 0.0028], ["S", 0.0029, 0.6725, 0.1198], ["W", 0.1708, 0.1715, 0.0609], ["S", 0.8385, 0.8381, 0.0021], ["S", 0.8365, 0.8397, 0.1184], ["W", 0.3388, 0.5057, 0.0617], ["S", 0.0048, 0.173, 0.0021], ["S", 0.0035, 0.1707, 0.1192], ["W", 0.5035, 0.8383, 0.061], ["S", 0.1731, 0.5064, 0.0042], ["S", 0.1707, 0.5047, 0.1203], ["W", 0.5042, 0.3387, 0.0611], ["S", 0.171, 0.0051, 0.0024], ["S", 0.1693, 0.0051, 0.1197], ["W", 0.6707, 0.6719, 0.0606], ["S", 0.3379, 0.3394, 0.0026], ["S", 0.3369, 0.338, 0.1196], ["W", 0.8372, 0.0052, 0.0602], ["S", 0.5036, 0.6717, 0.0023], ["S", 0.5056, 0.6729, 0.1198], ["W", 0.6699, 0.1715, 0.0611], ["S", 0.3363, 0.8383, 0.003], ["S", 0.3379, 0.8392, 0.1203], ["W", 0.8366, 0.5046, 0.0612], ["S", 0.5034, 0.1717, 0.0026], ["S", 0.5039, 0.1726, 0.12], ["W", 0.0043, 0.839, 0.0609], ["S", 0.6706, 0.5049, 0.0023], ["S", 0.6703, 0.5063, 0.1198], ["W", 0.0037, 0.3381, 0.0613], ["S", 0.6693, 0.0046, 0.0019], ["S", 0.6712, 0.0048, 0.1192], ["O", 0.6086, 0.9946, 0.8525], ["O", 0.0388, 0.46, 0.9051], ["Al", 0.6959, 0.3529, 0.5086], ["O", 0.889, 0.2563, 0.3184], ["O", 0.5655, 0.4741, 0.8287], ["Ta", 0.0495, 0.8461, 0.6854], ["O", 0.3703, 0.7566, 0.8936], ["Al", 0.3045, 0.4461, 0.5392], ["O", 0.3768, 0.7794, 0.3568], ["O", 0.5828, 0.5505, 0.685], ["Al", 0.1728, 0.4202, 0.781], ["O", 0.2715, 0.1669, 0.323], ["O", 0.764, 0.1271, 0.7681], ["Ta", 0.9423, 0.3207, 0.6289], ["O", 0.4075, 0.5603, 0.3941], ["O", 0.2605, 0.0857, 0.6008], ["O", 0.948, 0.9957, 0.574], ["Ta", 0.5814, 0.055, 0.7905], ["O", 0.4903, 0.2573, 0.6378], ["O", 0.8349, 0.8161, 0.6524], ["O", 0.0505, 0.0071, 0.7027], ["O", 0.3185, 0.7164, 0.4611], ["O", 0.9231, 0.0163, 0.2941], ["O", 0.59, 0.4258, 0.4924], ["O", 0.0842, 0.6374, 0.8293], ["Al", 0.5499, 0.0194, 0.5583], ["Al", 0.8152, 0.068, 0.3174], ["Ta", 0.4861, 0.9518, 0.3279], ["Al", 0.2356, 0.2008, 0.3832], ["O", 0.8854, 0.6843, 0.7186], ["Al", 0.9457, 0.4578, 0.8418], ["Al", 0.9656, 0.6654, 0.7817], ["O", 0.4549, 0.4599, 0.5848], ["O", 0.0784, 0.5475, 0.2878], ["O", 0.3482, 0.5461, 0.6609], ["Al", 0.2511, 0.2466, 0.2647], ["O", 0.4781, 0.0006, 0.6229], ["O", 0.6936, 0.2627, 0.4516], ["Al", 0.2297, 0.0075, 0.2898], ["O", 0.5798, 0.8023, 0.6448], ["O", 0.1855, 0.3565, 0.2847], ["Al", 0.4508, 0.5385, 0.8166], ["Al", 0.8273, 0.7577, 0.4553], ["O", 0.1153, 0.6953, 0.5321], ["O", 0.9237, 0.2757, 0.5624], ["Al", 0.2413, 0.6397, 0.5205], ["Al", 0.9848, 0.9228, 0.2625], ["O", 0.8952, 0.0169, 0.8241], ["Al", 0.1913, 0.8661, 0.5615], ["O", 0.7676, 0.2907, 0.6491], ["O", 0.2816, 0.5384, 0.8314], ["O", 0.8944, 0.7507, 0.8211], ["O", 0.4281, 0.5241, 0.4917], ["Al", 0.407, 0.4563, 0.7003], ["O", 0.6176, 0.2029, 0.5518], ["Al", 0.3504, 0.2842, 0.6108], ["Al", 0.1369, 0.9318, 0.4517], ["Ta", 0.0763, 0.3708, 0.3346], ["O", 0.5093, 0.9833, 0.7226], ["O", 0.5724, 0.9839, 0.4819], ["O", 0.8738, 0.806, 0.2177], ["O", 0.6881, 0.6334, 0.4193], ["O", 0.1005, 0.8203, 0.6202], ["O", 0.6885, 0.9897, 0.5749], ["Al", 0.3063, 0.639, 0.4], ["Al", 0.1123, 0.1857, 0.6998], ["O", 0.0952, 0.2464, 0.3811], ["Ta", 0.7056, 0.1103, 0.435], ["Al", 0.6662, 0.395, 0.8228], ["O", 0.5618, 0.7201, 0.8299], ["O", 0.1414, 0.9612, 0.5189], ["O", 0.907, 0.2012, 0.4608], ["Ta", 0.5016, 0.4919, 0.4338], ["O", 0.2986, 0.9566, 0.4349], ["Al", 0.7354, 0.6986, 0.7021], ["O", 0.7745, 0.3888, 0.8763], ["O", 0.1347, 0.5201, 0.3807], ["Al", 0.4765, 0.6302, 0.6121], ["O", 0.1139, 0.061, 0.4217], ["O", 0.2181, 0.266, 0.5605], ["O", 0.8376, 0.4842, 0.7942], ["Al", 0.544, 0.8262, 0.8784], ["Al", 0.3769, 0.0743, 0.6457], ["O", 0.7111, 0.84, 0.8976], ["Al", 0.2148, 0.5811, 0.6789], ["O", 0.8914, 0.4544, 0.4982], ["O", 0.1401, 0.509, 0.7348], ["Al", 0.6509, 0.3059, 0.6093], ["O", 0.9935, 0.756, 0.4472], ["Ta", 0.7774, 0.8246, 0.8198], ["O", 0.5711, 0.2151, 0.8028], ["O", 0.7193, 0.4573, 0.5741], ["O", 0.8625, 0.9273, 0.459], ["Al", 0.4925, 0.8873, 0.667], ["O", 0.641, 0.9747, 0.2939], ["O", 0.3567, 0.4496, 0.7618], ["Al", 0.9561, 0.0814, 0.4233], ["Al", 0.9736, 0.3481, 0.5025], ["O", 0.0885, 0.2353, 0.7593], ["O", 0.3643, 0.8554, 0.7968], ["O", 0.0801, 0.5077, 0.6333], ["Al", 0.1251, 0.0796, 0.5595], ["O", 0.7287, 0.7984, 0.7527], ["O", 0.346, 0.6211, 0.5671], ["O", 0.1178, 0.7799, 0.7434], ["O", 0.2848, 0.2852, 0.6734], ["O", 0.3641, 0.9055, 0.5381], ["O", 0.3834, 0.9993, 0.2857], ["O", 0.9945, 0.2041, 0.6603], ["O", 0.4017, 0.3523, 0.2312], ["O", 0.1609, 0.0716, 0.2399], ["O", 0.8034, 0.0501, 0.3847], ["O", 0.2742, 0.983, 0.6963], ["O", 0.6409, 0.7026, 0.5696], ["Al", 0.3052, 0.865, 0.7353], ["O", 0.0743, 0.8547, 0.2985], ["Al", 0.9282, 0.1717, 0.7935], ["O", 0.5737, 0.0742, 0.3813], ["Al", 0.9535, 0.6369, 0.4998], ["O", 0.3962, 0.3064, 0.4111], ["Al", 0.2707, 0.7025, 0.8383], ["Al", 0.6427, 0.5479, 0.545], ["O", 0.3168, 0.7638, 0.6839], ["O", 0.8149, 0.6706, 0.5146], ["O", 0.0003, 0.3402, 0.8204], ["O", 0.1561, 0.455, 0.5075], ["Al", 0.386, 0.8988, 0.4706], ["Ta", 0.7661, 0.882, 0.5972], ["H", 0.4457, 0.3073, 0.2142], ["H", 0.0753, 0.6291, 0.3008], ["H", 0.8864, 0.7275, 0.2104], ["H", 0.0522, 0.5375, 0.2529], ["H", 0.7493, 0.34, 0.9079], ["H", 0.7781, 0.9158, 0.9184], ["H", 0.0676, 0.5382, 0.928], ["H", 0.1251, 0.4613, 0.895]]}, "structure_after_r2scan": {"lattice_angstrom": [[10.97, 0.0, 0.0], [-5.485, 9.5, 0.0], [0.0, 0.0, 26.622]], "sites_fractional": [["W", 0.1978, 0.7575, 0.0649], ["S", 0.8643, 0.4238, 0.0065], ["S", 0.8645, 0.4232, 0.1241], ["W", 0.3645, 0.0899, 0.0646], ["S", 0.0308, 0.7566, 0.006], ["S", 0.0318, 0.7575, 0.1242], ["W", 0.1984, 0.2571, 0.0645], ["S", 0.8653, 0.924, 0.0062], ["S", 0.8651, 0.9247, 0.1237], ["W", 0.3651, 0.5902, 0.0644], ["S", 0.0314, 0.2569, 0.0059], ["S", 0.0318, 0.2565, 0.1239], ["W", 0.531, 0.9234, 0.0648], ["S", 0.1976, 0.5909, 0.0064], ["S", 0.1986, 0.5905, 0.1237], ["W", 0.5311, 0.4238, 0.0645], ["S", 0.198, 0.09, 0.0056], ["S", 0.1988, 0.091, 0.1235], ["W", 0.6983, 0.7571, 0.065], ["S", 0.3647, 0.4235, 0.0053], ["S", 0.3647, 0.4242, 0.1234], ["W", 0.8647, 0.0905, 0.0648], ["S", 0.5321, 0.7574, 0.0058], ["S", 0.5311, 0.7565, 0.1238], ["W", 0.6977, 0.2564, 0.065], ["S", 0.3644, 0.9233, 0.0057], ["S", 0.3646, 0.9237, 0.1239], ["W", 0.8646, 0.5907, 0.0653], ["S", 0.5315, 0.2567, 0.0058], ["S", 0.5309, 0.2569, 0.1235], ["W", 0.0318, 0.9238, 0.065], ["S", 0.6986, 0.5907, 0.0059], ["S", 0.6968, 0.5897, 0.1238], ["W", 0.0312, 0.4232, 0.0651], ["S", 0.6978, 0.09, 0.0057], ["S", 0.6977, 0.0897, 0.1239], ["O", 0.6072, 0.9743, 0.8516], ["O", 0.0443, 0.4408, 0.9052], ["Al", 0.6881, 0.3301, 0.5071], ["O", 0.8795, 0.2334, 0.3166], ["O", 0.564, 0.4558, 0.8276], ["Ta", 0.0479, 0.8271, 0.6848], ["O", 0.3687, 0.7369, 0.893], ["Al", 0.298, 0.4253, 0.5376], ["O", 0.3707, 0.7518, 0.3552], ["O", 0.5805, 0.5287, 0.6852], ["Al", 0.1693, 0.4005, 0.7801], ["O", 0.2544, 0.137, 0.3225], ["O", 0.7607, 0.1064, 0.7669], ["Ta", 0.9372, 0.3015, 0.6278], ["O", 0.3931, 0.5296, 0.393], ["O", 0.2527, 0.0657, 0.5999], ["O", 0.9411, 0.9725, 0.5719], ["Ta", 0.5786, 0.0355, 0.7901], ["O", 0.4835, 0.2362, 0.6358], ["O", 0.8291, 0.7962, 0.6513], ["O", 0.0467, 0.9872, 0.7016], ["O", 0.3113, 0.6943, 0.4594], ["O", 0.9089, 0.9896, 0.2925], ["O", 0.5801, 0.4007, 0.491], ["O", 0.0825, 0.6185, 0.8291], ["Al", 0.5429, 0.9975, 0.5569], ["Al", 0.8039, 0.0449, 0.3157], ["Ta", 0.474, 0.926, 0.327], ["Al", 0.2247, 0.1778, 0.3824], ["O", 0.8837, 0.665, 0.7178], ["Al", 0.9455, 0.4398, 0.8422], ["Al", 0.964, 0.6459, 0.7811], ["O", 0.4475, 0.4397, 0.5835], ["O", 0.0672, 0.5231, 0.2854], ["O", 0.3455, 0.5274, 0.6603], ["Al", 0.2341, 0.2127, 0.2635], ["O", 0.4718, 0.9796, 0.6216], ["O", 0.6866, 0.2406, 0.4498], ["Al", 0.209, 0.9741, 0.291], ["O", 0.574, 0.7821, 0.6434], ["O", 0.1737, 0.3277, 0.2828], ["Al", 0.4482, 0.5189, 0.8151], ["Al", 0.8173, 0.7345, 0.4524], ["O", 0.1065, 0.6726, 0.5299], ["O", 0.9177, 0.2578, 0.5612], ["Al", 0.234, 0.6185, 0.5189], ["Al", 0.9664, 0.8906, 0.2617], ["O", 0.8927, 0.997, 0.8229], ["Al", 0.1831, 0.842, 0.5603], ["O", 0.7626, 0.2721, 0.6478], ["O", 0.2795, 0.5183, 0.8304], ["O", 0.8921, 0.7312, 0.8202], ["O", 0.4228, 0.5034, 0.4904], ["Al", 0.4039, 0.4359, 0.6991], ["O", 0.6106, 0.1812, 0.5505], ["Al", 0.3435, 0.2634, 0.6093], ["Al", 0.1289, 0.9098, 0.4506], ["Ta", 0.0667, 0.3478, 0.3321], ["O", 0.5059, 0.9649, 0.7217], ["O", 0.565, 0.9616, 0.4817], ["O", 0.8589, 0.7752, 0.2156], ["O", 0.6781, 0.6073, 0.4171], ["O", 0.0964, 0.7977, 0.6193], ["O", 0.6825, 0.9691, 0.5734], ["Al", 0.296, 0.613, 0.3987], ["Al", 0.1057, 0.1653, 0.6981], ["O", 0.0841, 0.2221, 0.3791], ["Ta", 0.6969, 0.0871, 0.434], ["Al", 0.6661, 0.3771, 0.822], ["O", 0.5581, 0.701, 0.8279], ["O", 0.134, 0.9381, 0.5179], ["O", 0.8994, 0.1787, 0.4599], ["Ta", 0.4926, 0.466, 0.4324], ["O", 0.2895, 0.9329, 0.4336], ["Al", 0.7329, 0.6787, 0.7014], ["O", 0.7744, 0.3721, 0.8758], ["O", 0.1238, 0.4949, 0.3794], ["Al", 0.4696, 0.6108, 0.6104], ["O", 0.1051, 0.0407, 0.4222], ["O", 0.2115, 0.2449, 0.5584], ["O", 0.8374, 0.4648, 0.7935], ["Al", 0.542, 0.8057, 0.8774], ["Al", 0.3706, 0.0534, 0.644], ["O", 0.7078, 0.8169, 0.8968], ["Al", 0.211, 0.5613, 0.6785], ["O", 0.8834, 0.4327, 0.496], ["O", 0.1367, 0.4911, 0.7346], ["Al", 0.6452, 0.2859, 0.608], ["O", 0.9851, 0.7349, 0.4453], ["Ta", 0.7747, 0.8045, 0.8191], ["O", 0.5703, 0.1966, 0.8028], ["O", 0.7123, 0.4362, 0.5722], ["O", 0.8484, 0.9027, 0.4556], ["Al", 0.4883, 0.8684, 0.6663], ["O", 0.6298, 0.9543, 0.2924], ["O", 0.3529, 0.4287, 0.7606], ["Al", 0.9466, 0.0596, 0.4218], ["Al", 0.9664, 0.3271, 0.5009], ["O", 0.0836, 0.2163, 0.7577], ["O", 0.3621, 0.8353, 0.7961], ["O", 0.0767, 0.4875, 0.6326], ["Al", 0.1187, 0.0581, 0.558], ["O", 0.7266, 0.7793, 0.7517], ["O", 0.3387, 0.6002, 0.5654], ["O", 0.1157, 0.7626, 0.7436], ["O", 0.2782, 0.2659, 0.6718], ["O", 0.3559, 0.8822, 0.5368], ["O", 0.3648, 0.9699, 0.287], ["O", 0.9869, 0.1817, 0.6585], ["O", 0.3864, 0.3138, 0.2305], ["O", 0.142, 0.036, 0.24], ["O", 0.7943, 0.03, 0.383], ["O", 0.2699, 0.9626, 0.6952], ["O", 0.6347, 0.6813, 0.568], ["Al", 0.3028, 0.8463, 0.7349], ["O", 0.0523, 0.8234, 0.3004], ["Al", 0.9245, 0.1519, 0.7928], ["O", 0.5595, 0.0448, 0.3817], ["Al", 0.9446, 0.6151, 0.4976], ["O", 0.3867, 0.2798, 0.4101], ["Al", 0.2686, 0.6824, 0.8379], ["Al", 0.6342, 0.5256, 0.543], ["O", 0.3131, 0.7441, 0.6834], ["O", 0.8051, 0.6476, 0.5118], ["O", 0.9976, 0.3203, 0.8201], ["O", 0.1496, 0.434, 0.5055], ["Al", 0.379, 0.8769, 0.4691], ["Ta", 0.7595, 0.8606, 0.5959], ["H", 0.4351, 0.2705, 0.2158], ["H", 0.0626, 0.6029, 0.2994], ["H", 0.8036, 0.6777, 0.2244], ["H", 0.0381, 0.5138, 0.2508], ["H", 0.7485, 0.327, 0.908], ["H", 0.7757, 0.8877, 0.9192], ["H", 0.0842, 0.519, 0.9288], ["H", 0.1239, 0.4321, 0.8934]]}, "definitions": "The barrier for holes is the channel's valence edge less the insulator's, and that for electrons is the insulator's conduction edge less the channel's. By our own rule, the glass's valence edge passes over one filled level for every 20 anions, which in oxides usually puts it 0.2 to 0.7 eV under the highest, and with nitrogen can put it further. Its conduction edge passes over up to as many empty levels that are spread over fewer than ten atoms.", "run_times": ["r²SCAN and HSE06 on the channel in our DFT code, 2 runs (3 to 12 atoms): 22 to 28 s each on 16 vCPUs (AMD EPYC, Intel Xeon).", "melt, quench and vibrations of the glass with PET-MAD, 6 runs (119 atoms): 1,177 to 2,408 s each on 4 vCPUs (AMD EPYC, Intel Xeon).", "r²SCAN relaxation of the glass in our DFT code, 6 runs (119 atoms): 113 to 443 s each on 16 vCPUs (AMD EPYC, Intel Xeon).", "levels of the glass in our DFT code, once with HSE06 and twice with dielectric-dependent PBE0, 6 runs (119 atoms): 193 to 352 s each on 16 vCPUs (AMD EPYC, Intel Xeon).", "melt and quench of the film with PET-MAD, 16 runs (136 atoms): 1,854 to 2,427 s each on 4 vCPUs (AMD EPYC).", "relaxation of the sheet on the film with PET-MAD and D3, 16 runs (172 atoms): 475 to 859 s each on 4 vCPUs (AMD EPYC).", "r²SCAN+rVV10 relaxation of the stack in our DFT code, 16 runs (172 atoms): 51 to 138 s each on 16 vCPUs (AMD EPYC, Intel Xeon)."]}